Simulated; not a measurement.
{"formula": "SrMg2In2", "space_group": "I4/mmm", "property": "plasma frequency and Fermi velocity", "method": {"name": "r²SCAN", "program": "The DFT code and BoltzTraP2 26.3.1", "known_error": "In our tests on 28 metals, its plasma frequencies missed the measured ones by 13% in the median and were mostly too high, most of all in the magnets Fe and FeSn, at 1.7 and 2.6 times the measured."}, "notes": ["BoltzTraP2 interpolated the bands from 153 irreducible k-points. The sums over the Fermi surface are at 300 K, without spin–orbit coupling. The plasma frequency is Drude's, unscreened. All electrons are taken to have one mean free path λ, which isn't calculated. Correlations that make electrons heavier are left out."], "values": {"plasma_frequency_eV": 4.73, "rms_fermi_velocity_1e5_m_per_s": 6.53, "resistivity_times_mean_free_path_1e-16_ohm_m2": 15.8, "lowest_plasma_frequency_eV": 4.49, "highest_plasma_frequency_eV": 4.84, "resistivity_times_mean_free_path_along_best_axis_1e-16_ohm_m2": 15.6, "resistivity_times_mean_free_path_along_worst_axis_1e-16_ohm_m2": 16.1}, "structure": {"cell": {"a": 4.699, "c": 12.736}, "sites": [["Sr", "2a", 0, 0, 0], ["Mg", "4d", 0, 0.5, 0.25], ["In", "4e", 0, 0, 0.3888]], "relaxed_in": "r²SCAN", "starting_structure": "a calculated one from the Materials Project"}, "ground_state": {"method": "r²SCAN", "program": "dft", "energy_above_hull_meV_per_atom": 0, "magnetic_order": "none"}, "notes_on_the_results": {"notes": ["The plasma frequency is 4.84 eV in the ab plane and 4.49 along c, with a root mean square of 4.73. On their own k-mesh, these sums have 0.56 states per eV and atom at the Fermi level.", "The resistivity times λ is 15.6 × 10⁻¹⁶ Ω m² in the ab plane and 16.1 along c, with a harmonic mean of 15.8."]}, "run_times": {"this_property": ["r²SCAN single point with band energies, 2 runs (5 atoms, 400 k-points): 9 s (bands at 60 k-points) and 11 s (bands at 153 k-points) on 4 vCPUs (AMD EPYC).", "r²SCAN single point with band energies (5 atoms, 400 k-points, bands at 320 k-points): 8 s on 16 vCPUs (AMD EPYC).", "BoltzTraP2, band interpolation and Boltzmann transport, 2 runs (5 atoms, 5 bands): 10 s (153 irreducible k-points) and 12 s (60 irreducible k-points) on 4 vCPUs (AMD EPYC).", "Together these used 4.9 vCPU-minutes."]}}